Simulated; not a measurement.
{"formula": "Ti5VCo4", "space_group": "P4/mmm", "property": "plasma frequency and Fermi velocity", "method": {"name": "r²SCAN", "program": "The DFT code and BoltzTraP2 26.3.1", "known_error": "In our tests on 28 metals, its plasma frequencies missed the measured ones by 13% in the median and were mostly too high, most of all in the magnets Fe and FeSn, at 1.7 and 2.6 times the measured."}, "notes": ["BoltzTraP2 interpolated the bands from 952 irreducible k-points. The sums over the Fermi surface are at 300 K, without spin–orbit coupling. The plasma frequency is Drude's, unscreened. All electrons are taken to have one mean free path λ, which isn't calculated. Correlations that make electrons heavier are left out.", "These are the figures of the magnetic order that is given, and can change much with that order.", "The remaining notes are on the crystal's structure and ground state.", "r²SCAN puts the magnetic metals Cr, Fe and Co too low in energy beside many of their compounds, so one that has been made can seem unstable, most of all where that element is among its competing phases.", "r²SCAN can give a metal moments that are too large, or that the real one lacks, and can choose the wrong order."], "structure": {"cell": {"a": 3.003, "c": 15.202}, "sites": [["Ti", "1a", 0, 0, 0], ["Ti", "2g", 0, 0, 0.1959], ["Ti", "2g", 0, 0, 0.3925], ["V", "1d", 0.5, 0.5, 0.5], ["Co", "2h", 0.5, 0.5, 0.098], ["Co", "2h", 0.5, 0.5, 0.291]], "relaxed_in": "r²SCAN", "starting_structure": "a calculated one from the Alexandria database"}, "values": {"plasma_frequency_eV": 3.35, "rms_fermi_velocity_1e5_m_per_s": 2.96, "resistivity_times_mean_free_path_1e-16_ohm_m2": 14.8, "lowest_plasma_frequency_eV": 2.21, "highest_plasma_frequency_eV": 3.79, "resistivity_times_mean_free_path_along_best_axis_1e-16_ohm_m2": 11.8, "resistivity_times_mean_free_path_along_worst_axis_1e-16_ohm_m2": 30.6, "spin_polarisation_of_current_percent": 25}, "ground_state": {"method": "r²SCAN", "program": "dft", "energy_above_hull_meV_per_atom": 18, "magnetic_order": "ferrimagnetic"}, "notes_on_the_results": {"notes": ["The plasma frequency is 3.79 eV in the ab plane and 2.21 along c, with a root mean square of 3.35.", "The resistivity times λ is 11.8 × 10⁻¹⁶ Ω m² in the ab plane and 30.6 along c, with a harmonic mean of 14.8.", "The mean plasma frequency is 2.64 eV for the majority spin and 2.06 eV for the minority spin, which add in squares. In these sums the two spins have 0.50 and 0.17 states per eV and atom, with root-mean-square velocities of 2.70 and 3.64 × 10⁵ m/s. With one relaxation time, the current's spin polarisation is 25%, in favour of the majority spin."]}, "run_times": {"this_property": ["r²SCAN single point with band energies, 8 runs (10 atoms, 676 k-points, spin-polarised): from 19 s (bands at 156 k-points) to 37 s (bands at 320 k-points) on 16 vCPUs (AMD EPYC), summing to 4.0 min.", "BoltzTraP2, band interpolation and Boltzmann transport, 4 runs (10 atoms): from 7 s (17 bands, 156 irreducible k-points) to 14 s (18 bands, 952 irreducible k-points) on 4 vCPUs (AMD EPYC), summing to 37 s.", "Together these used 67 vCPU-minutes."]}}